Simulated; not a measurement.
{"formula": "Ti8Sn2Bi", "space_group": "C2/m", "property": "Mössbauer parameters", "of": {"nucleus": "119Sn"}, "method": {"name": "r²SCAN", "program": "dft", "known_error": "In our tests its isomer shifts missed 27 measured ones by 0.12 mm/s on average, and its splittings were typically a quarter off, and too large for tin(II)."}, "notes": ["The parameters are for atoms at rest. Velocities are for the γ ray of 23.87 keV. The splitting has the sign of eQVzz, for the excited level's tabulated quadrupole moment Q of −132 mb (Stone, IAEA, INDC(NDS)-0833, 2021).", "The hyperfine field rests on the calculated magnetic order, leaves out its orbital and dipolar parts, and isn't given as a value. At Sb in Pd₂MnSb it was 15% too large (Phys. Rev. C 13, OSTI 7362589).", "The isomer shift is against CaSnO₃ or SnO₂, from the density at the nucleus by a straight line that is fitted to the measured shifts of 27 sites. How well it ranks similar crystals hasn't been tested.", "Spin–orbit coupling is left out, which can move the gradients at and beside Sn and Bi. In our tests it moved some heavy elements' by next to nothing, and Bi's in Bi₂Se₃ by over half.", "The gradients are those of the magnetic state, whose order, uneven filling of the orbitals or slight distortion can give a site a gradient or an asymmetry that the structure's symmetry forbids.", "The remaining notes are on the crystal's structure and ground state.", "r²SCAN can give a metal moments that are too large, or that the real one lacks, and can choose the wrong order."], "structure": {"cell": {"a": 14.122, "b": 4.642, "c": 7.171, "beta": 119.08}, "sites": [["Ti", "4i", 0.0896, 0, 0.4527], ["Ti", "4i", 0.1823, 0, 0.8984], ["Ti", "4i", 0.3506, 0, 0.8033], ["Ti", "4i", 0.4691, 0, 0.2652], ["Sn", "4i", 0.294, 0, 0.3541], ["Bi", "2a", 0, 0, 0]], "relaxed_in": "r²SCAN", "starting_structure": "a calculated one from the Alexandria database"}, "values": {"sites": {"Sn": {"isomer_shift_mm_per_s": 1.64, "quadrupole_splitting_mm_per_s": -0.63, "Vzz_1e21_V_per_m2": 7.4, "asymmetry": 0.36, "Vzz_axis": "towards a neighbouring Ti", "contact_hyperfine_field_T": null}}}, "ground_state": {"method": "r²SCAN", "program": "dft", "energy_above_hull_meV_per_atom": 64, "magnetic_order": "antiferromagnetic"}, "notes_on_the_results": {"notes": ["At Sn the calculation gives a contact hyperfine field of size 11.4 T.", "By Löwdin's projections, Sn's valence shell holds 1.40 s and 3.36 p electrons, of which the p orbital along the axis of Vzz holds 1.07 electrons, and the two across it 1.14 each on average. These counts move charge from anions to cations, so they compare only between sites with like neighbours, and to about 0.03 electron. In our tests an imbalance of under 0.2 electron followed the gradient poorly. In a few test crystals an s electron was worth about +3.6 mm/s of shift, and a p electron −0.4."]}, "run_times": {"this_property": ["r²SCAN single point with electric field gradients, 2 runs (22 atoms, spin-polarised): 94 s (210 k-points) and 2.7 min (480 k-points) on 16 vCPUs (AMD EPYC).", "r²SCAN single point (22 atoms, 210 k-points, spin-polarised): 2.0 min on 16 vCPUs (AMD EPYC).", "Together these used 1.7 vCPU-hours."]}}